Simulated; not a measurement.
{"formula": "LiLa4AgO8", "space_group": "Cmmm", "property": "refractive index and optical absorption", "method": {"name": "r²SCAN by independent particles, moved to HSE06's gap, without excitons, local fields, phonons or spin–orbit coupling", "program": "dft", "known_error": "In our tests on 54 crystals with direct gaps over 1.2 eV, it missed the refractive index measured below the gap by 3% on average, while Abbe numbers were about a quarter too high, and absorption near the edge was often only half the measured."}, "notes": ["r²SCAN misplaces the f levels of La, so the transitions from or to them are unreliable.", "The onsets share the error of HSE06's gap. In our one test on a compound with trivalent Cu, Ag or Au, the mixed-valent AgO, HSE06's gap was a few tenths of an eV narrower than the measured one, though it often overstates other metals' gaps between d levels.", "Coordinates of k are in the reciprocal axes of the conventional cell.", "The remaining notes are on the crystal's structure and ground state.", "In our tests on oxides and fluorides of Cu or Ag that is beyond divalent, the gap in r²SCAN was typically 45 to 65% narrower than HSE06's, which may itself be too wide."], "structure": {"cell": {"a": 5.754, "b": 12.448, "c": 5.754}, "sites": [["Li", "2a", 0, 0, 0], ["Ag", "2c", 0.5, 0, 0.5], ["La", "4i", 0, 0.3513, 0], ["La", "4j", 0, 0.149, 0.5], ["O", "8m", 0.25, 0.25, 0.2496], ["O", "8o", 0.2529, 0, 0.253]], "relaxed_in": "r²SCAN", "starting_structure": "a calculated one, made by putting other elements into a structure from the Materials Project or the Crystallography Open Database and relaxing it with the learned potential PET-OMat"}, "values": {"refractive_index_at_long_wavelengths": 2.15, "electronic_permittivity": 4.62, "refractive_index_at_589_nm": 2.25, "refractive_index_at_589_nm_by_polarisation": {"along a": 2.35, "along b": 2.04, "along c": 2.35}, "birefringence_at_long_wavelengths": 0.233, "birefringence_at_589_nm": 0.315, "abbe_number": null, "onset_of_direct_absorption_at_1_per_μm_eV": 2.71, "onset_above_band_gap_eV": 0.56, "onset_of_direct_absorption_at_10_per_μm_eV": 3.48, "direct_absorption_at_589_nm_per_μm": 0, "efficiency_of_an_ideal_solar_cell_0.5_μm_thick_by_direct_absorption_percent": 8.5}, "ground_state": {"method": "r²SCAN", "program": "dft", "energy_above_hull_meV_per_atom": 0, "magnetic_order": "none"}, "notes_on_the_results": {"notes": ["Every transition is moved up by 1.05 eV, which makes the least direct gap 2.40 eV, as in HSE06. The band gap in HSE06 is 2.15 eV, and without phonons nothing is absorbed between the two.", "The transition across r²SCAN's least direct gap, at a point near k = (0.56, 0.02, 0.45), is forbidden or nearly so: its Kane energy 2|p|²/m is under 0.01 eV. The first transition at that point whose mean Kane energy is 1 eV or more lies 2.26 eV higher.", "Direct absorption that is under 1 per μm, but can still matter in a thick piece, begins at the least direct gap of 2.40 eV.", "The polarisations' onsets lie close together: their spread, from where one reaches 1 per μm to where all do, is 0.03 eV.", "Up to 9 eV, the mean ε₂, smoothed by 0.1 eV, has peaks of 2.1 at 3.9 eV, 3.3 at 4.5 eV and 4.9 at 7.7 eV.", "The mean index rises by 0.1112 from 656 to 486 nm, for an Abbe number of 11.3, which doesn't count, since the crystal absorbs at or near those wavelengths.", "Sunlight (AM1.5G) offers 11.5 mA/cm² above the band gap of 2.15 eV, of which a film 500 nm thick on a mirror, with no reflection at its front, absorbs 5.0 by direct transitions. With only the radiative loss of a perfect absorber with that gap, a film's efficiency would be 8.5%.", "In hindsight, the test on AgO probably shows no error of HSE06's."]}, "run_times": {"this_property": ["HSE06 single point with band energies (14 atoms, 90 k-points, bands at 6 k-points): 41 s on 16 vCPUs (Intel Xeon).", "r²SCAN single point with independent-particle optics (14 atoms, 96 k-points, 48-point k-mesh for the optics, 149 bands, k·p interpolation between the k-points): 84 s on 4 vCPUs (Intel Xeon).", "r²SCAN single point with independent-particle optics (14 atoms, 96 k-points, 1 k-point for the optics, 67 empty bands): 32 s on 4 vCPUs (Intel Xeon).", "Together these used 19 vCPU-minutes."]}}